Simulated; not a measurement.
{"formula": "Ga3AlAs4", "space_group": "P-43m", "property": "core-level binding energy in X-ray photoemission", "of": {"line": "As 3d5/2"}, "method": {"name": "HSE06 without the valence electrons' spin–orbit coupling, with a core electron taken out of one atom in a supercell of 32 atoms, and the valence electrons relaxed (ΔSCF)", "program": "dft", "known_error": "In our tests without moments, this calculation in HSE06 put 15 measured lines of elements past Ti too low by 0.4 to 2.8 eV, so only differences between one element's crystals should be set against measurements."}, "notes": ["The hole leaves the supercell charged. The DFT code adds 0.22 eV for its periodic images, with the electrons' permittivity of 10.6 that it gives in r²SCAN.", "Counted from the valence band's top, an energy tells as much of that top as of the atom's charge, and a spectrum that is counted from the Fermi level would lie higher.", "The energies are the calculation's own, with no measured line to set their scale. In the supercell, the DFT code's search for a lower state of the electrons was off. Satellites, vibrations and surfaces are left out.", "The remaining notes are on the crystal's structure and ground state.", "The gap in r²SCAN is typically 20 to 30% too narrow, by our tests."], "structure": {"cell": {"a": 5.671}, "sites": [["Ga", "3c", 0, 0.5, 0.5], ["Al", "1a", 0, 0, 0], ["As", "4e", 0.2498, 0.2498, 0.2498]], "relaxed_in": "r²SCAN", "starting_structure": "an ordered model of a disordered alloy, made by putting other elements into a structure from the Materials Project or the Crystallography Open Database and relaxing it with the learned potential PET-OMat"}, "values": {"binding_energy_from_the_valence_band_top_eV": 39.91, "counted_from": "the valence band's top"}, "ground_state": {"method": "r²SCAN", "program": "dft", "energy_above_hull_meV_per_atom": 3, "magnetic_order": "none"}, "notes_on_the_results": {"notes": ["The same calculation in plain r²SCAN gives 41.00 eV. Part of that difference is the core's own, and alike in all of the element's crystals."]}, "run_times": {"this_property": ["HSE06 single point (8 atoms, 108 k-points): 21 s on 16 vCPUs (AMD EPYC).", "r²SCAN DFPT permittivity and Born charges with their ground state (8 atoms, 5×5×5 k-mesh, 8×8×8 k-mesh for the density and further k-points of its own for the field's response): 52 s on 4 vCPUs (AMD EPYC).", "pydefect, image-charge correction: 2 s on 4 vCPUs (AMD EPYC).", "HSE06 ΔSCF core-level binding energy from a ground state and a spin-polarised core-hole run (32 atoms, 3×3×3 k-mesh): 10 min on 32 vCPUs (AMD EPYC).", "r²SCAN single point (8 atoms, 108 k-points): 7 s on 4 vCPUs (AMD EPYC).", "r²SCAN ΔSCF core-level binding energy from a ground state and a spin-polarised core-hole run (32 atoms, 3×3×3 k-mesh): 43 s on 16 vCPUs (AMD EPYC).", "Together these used 5.9 vCPU-hours."]}}